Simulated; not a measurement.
{"formula": "CuBC4N4", "space_group": "P-43m", "property": "elastic stiffness", "method": {"name": "r²SCAN, from the stresses under strains of about 1% with the atoms relaxed, at 0 K", "program": "dft", "known_error": "In our tests of r²SCAN on semiconductors and insulators without moments, the bulk modulus was typically 6% from the measured one (167 crystals), and the shear modulus 4%, mostly too high (57)."}, "notes": ["The constants are the independent ones, in Voigt's notation.", "The first three moduli are a polycrystal's, as Hill's means of Reuss's and Voigt's bounds, and they give the sound speeds and the Debye temperature. The hydrostatic bulk modulus is a single crystal's, in the limit of zero pressure. The minimum conductivity is Cahill's estimate of what vibrations alone would carry in the same solid fully disordered, at high temperature, and isn't the crystal's.", "An elastically stable crystal can still have unstable vibrations.", "The remaining notes are on the crystal's structure and ground state.", "The gap in r²SCAN is typically 20 to 30% too narrow, by our tests."], "values": {"bulk_modulus_GPa": 68.1, "shear_modulus_GPa": 7.4, "young_modulus_GPa": 21.3, "poisson_ratio": 0.45, "elastically_stable": true, "elastic_constants_GPa": {"C11": 74.0, "C12": 65.1, "C44": 10.4}, "density_g_per_cm3": 1.9, "hydrostatic_bulk_modulus_GPa": 68.1, "bulk_modulus_bounds_GPa": [68.1, 68.1], "shear_modulus_bounds_GPa": [6.7, 8.0], "universal_anisotropy_index": 0.97, "bulk_over_shear_modulus": 9.23, "young_moduli_along_x_y_z_GPa": [13.1, 13.1, 13.1], "linear_compressibilities_along_x_y_z_per_TPa": [4.9, 4.9, 4.9], "longitudinal_sound_speed_km_per_s": 6.41, "transverse_sound_speed_km_per_s": 1.97, "mean_sound_speed_km_per_s": 2.25, "debye_temperature_K": 267, "minimum_lattice_thermal_conductivity_W_per_m_K": 0.92}, "measured": ["Measured: density 1.94 g/cm³ (experimental density, not X-ray)."], "structure": {"cell": {"a": 5.385}, "sites": [["Cu", "1a", 0, 0, 0], ["B", "1b", 0.5, 0.5, 0.5], ["C", "4e", 0.3303, 0.3303, 0.3303], ["N", "4e", 0.2067, 0.2067, 0.2067]], "relaxed_in": "r²SCAN", "starting_structure": "a measured one from the Crystallography Open Database"}, "ground_state": {"method": "r²SCAN", "program": "dft", "energy_above_hull_meV_per_atom": 492, "magnetic_order": "none"}, "run_times": {"this_property": ["r²SCAN relaxation in a fixed cell for the elastic constants, 3 runs (10 atoms, 128 k-points): from 5 s (1 step) to 21 s (5 steps) on 4 vCPUs (AMD EPYC), summing to 43 s."]}}